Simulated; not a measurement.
{"formula": "Ni3Zn2Al2", "space_group": "R-3m", "property": "plasma frequency and Fermi velocity", "method": {"name": "r²SCAN", "program": "The DFT code and BoltzTraP2 26.3.1", "known_error": "In our tests on 28 metals, its plasma frequencies missed the measured ones by 13% in the median and were mostly too high, most of all in the magnets Fe and FeSn, at 1.7 and 2.6 times the measured."}, "notes": ["BoltzTraP2 interpolated the bands from 663 irreducible k-points. The sums over the Fermi surface are at 300 K, without spin–orbit coupling. The plasma frequency is Drude's, unscreened. All electrons are taken to have one mean free path λ, which isn't calculated. Correlations that make electrons heavier are left out."], "values": {"plasma_frequency_eV": 5.79, "rms_fermi_velocity_1e5_m_per_s": 7.58, "resistivity_times_mean_free_path_1e-16_ohm_m2": 11.4, "lowest_plasma_frequency_eV": 5.19, "highest_plasma_frequency_eV": 6.07, "resistivity_times_mean_free_path_along_best_axis_1e-16_ohm_m2": 10.2, "resistivity_times_mean_free_path_along_worst_axis_1e-16_ohm_m2": 15.1}, "structure": {"cell": {"a": 4.007, "c": 19.272}, "sites": [["Ni", "3a", 0, 0, 0], ["Ni", "6c", 0, 0, 0.2588], ["Zn", "6c", 0, 0, 0.1312], ["Al", "6c", 0, 0, 0.3841]], "relaxed_in": "r²SCAN", "starting_structure": "a calculated one from the Alexandria database"}, "ground_state": {"method": "r²SCAN", "program": "dft", "energy_above_hull_meV_per_atom": 58, "magnetic_order": "none"}, "notes_on_the_results": {"notes": ["The plasma frequency is 6.07 eV in the ab plane and 5.19 along c, with a root mean square of 5.79. On their own k-mesh, these sums have 0.28 states per eV and atom at the Fermi level.", "The resistivity times λ is 10.2 × 10⁻¹⁶ Ω m² in the ab plane and 15.1 along c, with a harmonic mean of 11.4."]}, "run_times": {"this_property": ["r²SCAN single point with band energies, 2 runs (7 atoms, 500 k-points): 12 s (bands at 98 k-points) and 15 s (bands at 264 k-points) on 4 vCPUs (AMD EPYC).", "r²SCAN single point with band energies, 3 runs (7 atoms, 500 k-points): from 6 s to 10 s (both of those: bands at 320 k-points) on 16 vCPUs (AMD EPYC), summing to 25 s.", "BoltzTraP2, band interpolation and Boltzmann transport, 3 runs (7 atoms, 5 bands): from 14 s (98 irreducible k-points) to 15 s (663 irreducible k-points) on 4 vCPUs (AMD EPYC), summing to 44 s.", "Together these used 11 vCPU-minutes."]}}